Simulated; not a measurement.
{"series": "Binding of C₇H₄O₃²⁻, to give M(III) with 1 × salicylate, at a net charge of +1", "what_changes": "the element M", "about": "These values are gathered from the members' own records, and the series may have further members that aren't given here. A pair of members is compared in the methods that have both. The methods disagree on it if two put it in opposite orders, each by more than any stated margin, and it's otherwise too close to tell if one is within that margin. Signs are counted likewise. A percentage is null where the mean size is within the margin. Agreement between methods doesn't show that they're right.", "quantities": [{"quantity": "log₁₀ K of binding, with 12 outer waters", "methods_and_checks": ["Single points in def2-TZVPD and SMD water, with any CCSD(T) in a local approximation (DLPNO) and near its basis limit, on B3LYP-D4's structures and vibrations of the lowest forms that a learned potential proposed, at 25 °C. Any CCSD(T) has ωB97M-V's outer waters. All methods share their arrangements, which scatter by about 6 kJ/mol a solute, so small differences between members may be chance. Against 553 binding constants that were measured, or follow from measured constants, ωB97M-V's values with 12 outer waters were 2.5 powers of ten off on average (50% of their mean size), with a mean error of +1.8. The other methods' average misses were: PBE0-D3(BJ) 3.3, r²SCAN-D4 2.9, CCSD(T) 2.5 (on 131). Between like-charged cases that differ only in the ion or the ligand, the 2741 changes were off by 67% of their measured mean size, and 92% of the 1754 of a power of ten or more had the right sign. Within one oxidation state, the 2708 changes were off by 67% of their measured mean size, and 92% of the 1736 of a power of ten or more had the right sign. The check of ωB97M-V, whose marks were 2 powers of ten, 50% and 85%, was missed."], "members": [{"member": "Al", "note": "[Al(H₂O)₆]³⁺ + C₇H₄O₃²⁻ ⇌ [Al(C₇H₄O₃)(H₂O)₄]⁺ + 2 H₂O.", "ωB97M-V": 16.2, "PBE0-D3(BJ)": 16.6, "r²SCAN-D4": 15.6, "CCSD(T)": 16.7}, {"member": "Fe", "note": "[Fe(H₂O)₆]³⁺ + C₇H₄O₃²⁻ ⇌ [Fe(C₇H₄O₃)(H₂O)₄]⁺ + 2 H₂O.", "ωB97M-V": 18.0, "PBE0-D3(BJ)": 19.0, "r²SCAN-D4": 19.1}, {"member": "Ga", "note": "[Ga(H₂O)₆]³⁺ + C₇H₄O₃²⁻ ⇌ [Ga(C₇H₄O₃)(H₂O)₄]⁺ + 2 H₂O.", "ωB97M-V": 17.5, "PBE0-D3(BJ)": 17.7, "r²SCAN-D4": 17.0}, {"member": "Ru", "note": "[Ru(H₂O)₆]³⁺ + C₇H₄O₃²⁻ ⇌ [Ru(C₇H₄O₃)(H₂O)₄]⁺ + 2 H₂O.", "ωB97M-V": 18.4, "PBE0-D3(BJ)": 18.8, "r²SCAN-D4": 18.6}, {"member": "In", "note": "[In(H₂O)₆]³⁺ + C₇H₄O₃²⁻ ⇌ [In(C₇H₅O₃)(OH)(H₂O)₄]⁺ + H₂O.", "ωB97M-V": 14.9, "PBE0-D3(BJ)": 15.6, "r²SCAN-D4": 15.4}, {"member": "Ce", "note": "[Ce(H₂O)₈]³⁺ + C₇H₄O₃²⁻ ⇌ [Ce(C₇H₄O₃)(H₂O)₆]⁺ + 2 H₂O.", "ωB97M-V": 10.4, "PBE0-D3(BJ)": 11.6, "r²SCAN-D4": 11.1}], "agreement": {"margin": 0.5, "all methods": {"on_each_member's_sign": {"agree": 6, "disagree": 0}, "on_each_pair's_order": {"agree": 12, "disagree": 0, "too_close_to_tell": 3}}, "PBE0-D3(BJ) against ωB97M-V": {"on_each_member's_sign": {"agree": 6, "disagree": 0}, "on_each_pair's_order": {"agree": 13, "disagree": 0, "too_close_to_tell": 2}, "mean_difference": 0.65, "mean_absolute_difference_as_percent_of_the_mean_size": 4.1, "mean_absolute_difference_in_changes_between_members_as_percent_of_their_mean_size": 14.0}, "r²SCAN-D4 against ωB97M-V": {"on_each_member's_sign": {"agree": 6, "disagree": 0}, "on_each_pair's_order": {"agree": 12, "disagree": 0, "too_close_to_tell": 3}, "mean_difference": 0.233, "mean_absolute_difference_as_percent_of_the_mean_size": 3.8, "mean_absolute_difference_in_changes_between_members_as_percent_of_their_mean_size": 24.5}}}, {"quantity": "log₁₀ K of binding, with no outer waters", "methods_and_checks": ["Single points in def2-TZVPD and SMD water, with any CCSD(T) in a local approximation (DLPNO) and near its basis limit, on B3LYP-D4's structures and vibrations of the lowest forms that a learned potential proposed, at 25 °C. Each species' form was chosen by ωB97M-V, allowing for outer waters, and so needn't be its lowest without them, or in another method. Against 553 binding constants that were measured, or follow from measured constants, ωB97M-V's values with no outer waters were 9.3 powers of ten off on average (185% of their mean size), with a mean error of +9.3. The other methods' average misses were: PBE0-D3(BJ) 10.0, r²SCAN-D4 10.1, LC-ωPBE-D3(BJ) 10.4, CCSD(T) 9.1 (on 188). Between like-charged cases that differ only in the ion or the ligand, the 2741 changes were off by 121% of their measured mean size, and 93% of the 1754 of a power of ten or more had the right sign. Within one oxidation state, the 2708 changes were off by 120% of their measured mean size, and 93% of the 1736 of a power of ten or more had the right sign. The check of ωB97M-V, whose marks were 2 powers of ten, 50% and 85%, was missed."], "members": [{"member": "Al", "note": "[Al(H₂O)₆]³⁺ + C₇H₄O₃²⁻ ⇌ [Al(C₇H₄O₃)(H₂O)₄]⁺ + 2 H₂O.", "ωB97M-V": 34.7, "PBE0-D3(BJ)": 34.8, "r²SCAN-D4": 34.1, "LC-ωPBE-D3(BJ)": 35.0, "CCSD(T)": 35.1}, {"member": "Fe", "note": "[Fe(H₂O)₆]³⁺ + C₇H₄O₃²⁻ ⇌ [Fe(C₇H₄O₃)(H₂O)₄]⁺ + 2 H₂O.", "ωB97M-V": 38.7, "PBE0-D3(BJ)": 40.5, "r²SCAN-D4": 42.4, "LC-ωPBE-D3(BJ)": 39.7}, {"member": "Ga", "note": "[Ga(H₂O)₆]³⁺ + C₇H₄O₃²⁻ ⇌ [Ga(C₇H₄O₃)(H₂O)₄]⁺ + 2 H₂O.", "ωB97M-V": 34.5, "PBE0-D3(BJ)": 34.7, "r²SCAN-D4": 34.5, "LC-ωPBE-D3(BJ)": 34.9}, {"member": "Ru", "note": "[Ru(H₂O)₆]³⁺ + C₇H₄O₃²⁻ ⇌ [Ru(C₇H₄O₃)(H₂O)₄]⁺ + 2 H₂O.", "ωB97M-V": 39.0, "PBE0-D3(BJ)": 40.3, "r²SCAN-D4": 41.5, "LC-ωPBE-D3(BJ)": 38.9}, {"member": "In", "note": "[In(H₂O)₆]³⁺ + C₇H₄O₃²⁻ ⇌ [In(C₇H₅O₃)(OH)(H₂O)₄]⁺ + H₂O.", "ωB97M-V": 29.7, "PBE0-D3(BJ)": 30.9, "r²SCAN-D4": 31.2, "LC-ωPBE-D3(BJ)": 29.6}, {"member": "Ce", "note": "[Ce(H₂O)₈]³⁺ + C₇H₄O₃²⁻ ⇌ [Ce(C₇H₄O₃)(H₂O)₆]⁺ + 2 H₂O.", "ωB97M-V": 19.3, "PBE0-D3(BJ)": 20.1, "r²SCAN-D4": 20.4, "LC-ωPBE-D3(BJ)": 19.7}], "agreement": {"margin": 0.5, "all methods": {"on_each_member's_sign": {"agree": 6, "disagree": 0}, "on_each_pair's_order": {"agree": 13, "disagree": 0, "too_close_to_tell": 2}}, "PBE0-D3(BJ) against ωB97M-V": {"on_each_member's_sign": {"agree": 6, "disagree": 0}, "on_each_pair's_order": {"agree": 13, "disagree": 0, "too_close_to_tell": 2}, "mean_difference": 0.9, "mean_absolute_difference_as_percent_of_the_mean_size": 2.8, "mean_absolute_difference_in_changes_between_members_as_percent_of_their_mean_size": 9.7}, "r²SCAN-D4 against ωB97M-V": {"on_each_member's_sign": {"agree": 6, "disagree": 0}, "on_each_pair's_order": {"agree": 13, "disagree": 0, "too_close_to_tell": 2}, "mean_difference": 1.37, "mean_absolute_difference_as_percent_of_the_mean_size": 4.8, "mean_absolute_difference_in_changes_between_members_as_percent_of_their_mean_size": 23.4}, "LC-ωPBE-D3(BJ) against ωB97M-V": {"on_each_member's_sign": {"agree": 6, "disagree": 0}, "on_each_pair's_order": {"agree": 13, "disagree": 0, "too_close_to_tell": 2}, "mean_difference": 0.317, "mean_absolute_difference_as_percent_of_the_mean_size": 1.2, "mean_absolute_difference_in_changes_between_members_as_percent_of_their_mean_size": 5.6}}}, {"quantity": "the product's shortest bond from the centre to that ligand, in Å", "methods_and_checks": ["B3LYP-D4 in C-PCM water, with no outer waters. Each species' form was chosen by ωB97M-V, allowing for outer waters, and so needn't be its lowest without them, or in another method."], "members": [{"member": "Al", "note": "In [Al(C₇H₄O₃)(H₂O)₄]⁺.", "B3LYP-D4": 1.795}, {"member": "Fe", "note": "In [Fe(C₇H₄O₃)(H₂O)₄]⁺.", "B3LYP-D4": 1.871}, {"member": "Ga", "note": "In [Ga(C₇H₄O₃)(H₂O)₄]⁺.", "B3LYP-D4": 1.877}, {"member": "Ru", "note": "In [Ru(C₇H₄O₃)(H₂O)₄]⁺.", "B3LYP-D4": 1.929}, {"member": "In", "note": "In [In(C₇H₅O₃)(OH)(H₂O)₄]⁺.", "B3LYP-D4": 2.145}, {"member": "Ce", "note": "In [Ce(C₇H₄O₃)(H₂O)₆]⁺.", "B3LYP-D4": 2.294}]}]}